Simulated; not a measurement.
{"formula": "Y2Bi2O", "space_group": "C2/m", "property": "Bader charges", "method": {"name": "r²SCAN+rVV10, with Bader's analysis of the density", "program": "our DFT code", "known_error": "In our tests on over 100 crystals, our DFT code's and VASP's mean charges of an element differed by 0.01 e in the median, and by about 0.3 e at most, in perchlorates, where our DFT code's match a calculation with all the electrons."}, "notes": ["Sites are numbered by element in the order of the structure's list, and are given only where an element's atoms differ by 0.05 e or more.", "A Bader charge is not an oxidation state: in a salt it's usually smaller, and in an alloy it also counts how the atoms share the space.", "Our own script averages the atoms' charges, and gives any maximum of the density on a bond between two like atoms of a non-metal or metalloid to those atoms.", "Electrons between the atoms, as in an electride, count as an atom's unless the density has a maximum there.", "The values leave out spin–orbit coupling."], "structure": {"cell": {"a": 13.228, "b": 4.113, "c": 11.199, "beta": 123.16}, "sites": [["Y", "4i", 0.0338, 0, 0.1951], ["Y", "4i", 0.1961, 0, 0.5804], ["Bi", "4i", 0.3612, 0, 0.936], ["Bi", "4i", 0.4489, 0, 0.3371], ["O", "4i", 0.2127, 0, 0.3935]], "relaxed_in": "r²SCAN+rVV10", "starting_structure": "a calculated one from the Alexandria database"}, "values": {"mean_charges_e": {"Y": 1.84, "Bi": -1.11, "O": -1.47}, "charges_of_unlike_sites_e": {"Y1": 1.72, "Y2": 1.96, "Bi1": -1.04, "Bi2": -1.17}, "mean_basin_volumes_Å3": {"Y": 15.8, "Bi": 41.0, "O": 14.0}}, "ground_state": {"method": "r²SCAN+rVV10", "program": "our DFT code", "energy_above_hull_meV_per_atom": 94, "magnetic_order": "none"}, "notes_on_the_results": {"notes": ["The remaining notes are on the crystal's structure and ground state.", "Spin–orbit coupling takes the ground state's density of states at the Fermi level from 0.22 to 0.27 per eV per atom."]}, "run_times": {"this_property": ["Our DFT code, r²SCAN+rVV10 single point with Bader charges (10 atoms, 400 k-points): 15 s on 16 vCPUs (AMD EPYC)."]}}